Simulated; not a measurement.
{"material": "A free film of polar orthorhombic (Pca2₁) Hf0.5Zr0.5O2 with (011) faces, 8 layers of cations thick, at its crystal's own lattice, with 1 × (O replaced by NH) on each face of the cell", "series": ["A free film of polar orthorhombic (Pca2₁) Hf0.5Zr0.5O2 with (011) faces, 8 layers of cations thick, at its crystal's own lattice, with both faces ended alike. What changes is the ending.", "A free film of a compound in the phase polar orthorhombic (Pca2₁) with (011) faces, 8 layers of cations thick, at its crystal's own lattice, with 1 × (O replaced by NH) on each face of the cell. What changes is the compound.", "A free film of Hf0.5Zr0.5O2 with faces that come from the fluorite cube's {110}, 8 layers of cations thick, at its crystal's own lattice, with 1 × (O replaced by NH) on each face of the cell. What changes is the phase and its face.", "A free film of polar orthorhombic (Pca2₁) Hf0.5Zr0.5O2 with (011) faces, 8 layers of cations thick, at its crystal's own lattice, with n × (O replaced by NH) on each face of the cell. What changes is the number n."], "method": "Plane-wave PAW DFT in VASP 6.6.1, with static nuclei and a 600 eV cutoff, on a neutral periodic film of Zr8Hf8O30N2H2 with 14 Å of vacuum and a dipole correction. It was cut from the crystal's r²SCAN+rVV10 structure (indexed on a cell of 5.248, 5.039 and 5.061 Å at 90.0°, 90.2° and 90.0°), with a face of 5.248 × 7.142 Å at 89.9°. Hf and Zr fill alternate planes, which cross the film. Energies are on a 2×1 k-mesh that is shifted off Γ. Levels are on a 2×2 one with Γ, which can miss a band's edge, and so are HSE06's energies, as differences from r²SCAN+rVV10's. One-shot HSE06 is HSE06's energy and levels on r²SCAN+rVV10's orbitals, without self-consistency. There is no vibrational energy, substrate or electrode. The learned potential PET-MAD, with an electrostatic term of ours, relaxed 1238 arrangements of a face on 2 cuts of the crystal, with the inside held, and then 105 whole films. It also relaxed 4 starts made from the forms that like films take at another thickness or strain, in a smaller cell or in a like compound, or from its own with Hf and Zr exchanged. This film comes from such a start. With steps from PET-MAD, r²SCAN+rVV10 relaxed 6 structures, and this is the lowest that keeps the phase. The others ended -0.32, -0.34, -1.35, -1.42 and -1.43 eV from it. One that only DFT keeps may have little or no barrier against leaving its phase. No larger cell was searched, and no other phase unless this film or a like one fell into it. Every atom was free, with no symmetry. The other functionals' values are single points on that structure and on its crystal's. By our own marks, a film keeps its phase if at most a twentieth of its middle layers' bonds break, as few are new, and as vectors they lie within 0.35 Å of the crystal's on average. A bond that moves by over 1.2 Å counts as broken.", "known_errors": ["We have no measured energy for this sort of ending.", "The crystals' ionisation energies in HSE06, one-shot or self-consistent, against 9 from photoemission on oxides and GaN: 7% off on average (our mark is 10%), and 3 are too large in size; the changes between them are 71% off (mark 50%), and 24 of 27 go the right way. This missed our marks.", "A search with twice the effort, from another seed, found a lower form, by over 0.02 J/m², in 3 of 34 films with an ending or moved ions that keep their phase. The largest gain was 0.09 J/m², or 8% of their mean surface energy.", "The records give the forms so found, but a film with no such start may have missed as much.", "With hydrogen on the faces, the levels depend on which of several nearly tied arrangements is lowest. In 33 of our first 94 watered films with several forms, those within 0.1 eV of each other differed by over 0.5 eV in the vacuum's step, and by up to 1.9 eV, or 30% of an ionisation energy.", "In PBEsol, Quantum ESPRESSO's energies for each area differ from VASP's by 1.1% on average, in 82 of our bare films.", "On average over the 306 of our bare Hf0.5Zr0.5O2 films that had both, one-shot HSE06 differs from self-consistent HSE06 by 0.2% in the energy for each area, +0.05 eV (+0.6%) in the ionisation energy and +0.13 eV (+2.4%) in the gap."], "doubts": ["Some of these results are doubtful; see the notes after them."], "thickness_at_the_crystal's_density_nm": 1.43, "r²SCAN+rVV10_phase": "Of the 81 bonds that its middle has as cut, it has broken 2, and it has made 3 new. As vectors they lie 0.33 Å from the crystal's. The coordination there is 6.5. So it keeps its phase. It is only metastable, as another film that was found lies 1.43 eV a cell (89 meV per cation) lower in r²SCAN+rVV10, at the same lattice. Of the 81 bonds that that one's middle has as cut, it has broken 9, and it has made 9 new. As vectors they lie 0.63 Å from the crystal's. The coordination there is 6.3. So it has left its phase, as it was cut. Of the compound's crystals that we calculated, each turned and strained to fit, the nearest to its middle is tetragonal (P4₂/nmc), with the atoms a root-mean-square 0.23 Å off, and the next is polar orthorhombic (Pca2₁), at 0.45 Å. That is no close fit.", "energies": {"about": "The film's energy over that of its crystal and the gases, for the area of its two faces, so it's their mean. The cell takes up 2 NH3 and gives off 2 H2O, as free molecules at 0 K.", "excess_energy_J_per_m2": {"r²SCAN+rVV10": 2.496, "r²SCAN": 2.255, "PBEsol": 2.066, "LDA": 2.288, "one-shot HSE06": 2.072, "HSE06": 2.067, "spread_as_percent_of_the_main_value": 17}, "the_compound's_usual_phase": "monoclinic (P2₁/c)", "the_film's_energy_over_that_phase's_crystal_and_the_gases_meV_per_cation": {"r²SCAN+rVV10": 768.7, "r²SCAN": 714.2, "PBEsol": 659.4, "LDA": 712.5, "one-shot HSE06": 671.9, "HSE06": 670.8}, "its_own_crystal's_part_of_that_meV_per_cation": {"r²SCAN+rVV10": 38.7, "r²SCAN": 54.6, "PBEsol": 55.2, "LDA": 43.3, "one-shot HSE06": 66.1, "HSE06": 66.5}, "coverage": "2.67 × (O replaced by NH) per nm²", "energy_of_the_change_from_the_bare_film_eV": {"for": "each (O replaced by NH)", "r²SCAN+rVV10": 1.08, "r²SCAN": 1.118, "PBEsol": 0.969, "LDA": 0.96, "one-shot HSE06": 1.02, "HSE06": 1.019, "methods_agree_on_the_sign": "yes"}}, "r²SCAN+rVV10_stress": {"about": "The film's stress beyond its crystal's, as the mean of its two faces. It's positive where a face would shrink, and x is along the cell's first axis.", "excess_stress_N_per_m": {"xx": -1.92, "yy": 2.48, "xy": -2.27}}, "r²SCAN+rVV10_polarisation": {"the_crystal's_bound_charge_by_formal_charges": "0.91 e on each face of the cell (39 μC/cm²), positive on the bottom", "cations'_mean_shift_against_the_anions_along_x_y_and_the_normal_A": {"in_the_crystal": [0.016, 0.204, -0.203], "in_the_film's_middle": [0.03, 0.112, -0.039]}, "about_that_shift": "The film's is the crystal's, plus the mean change in each middle cation's offset from the centre of the 8 anions that are its nearest in the unstrained crystal.", "that_shift_in_the_middle_along_the_crystal's_as_percent_of_it": 37}, "levels_eV": {"the_top's_vacuum_over_the_bottom's": {"r²SCAN+rVV10": 1.13, "r²SCAN": 1.13, "PBEsol": 1.04, "LDA": 1.04, "HSE06": 1.21}, "about_the_edges": "Against the vacuum beside each face. The film's own edges are its last filled and first empty levels, wherever in the film they lie. The crystal's edges are those of the bulk, placed by the mean potential at the middle layers' cations, so they leave out surface states and confinement.", "the_film's_own_edges": {"r²SCAN+rVV10": {"top": {"ionisation_energy": 6.21, "electron_affinity": 3.05}, "bottom": {"ionisation_energy": 5.08, "electron_affinity": 1.92}, "gap": 3.16}, "one-shot HSE06": {"top": {"ionisation_energy": 6.87, "electron_affinity": 2.6}, "bottom": {"ionisation_energy": 5.74, "electron_affinity": 1.47}, "gap": 4.27}, "HSE06": {"top": {"ionisation_energy": 6.82, "electron_affinity": 2.68}, "bottom": {"ionisation_energy": 5.61, "electron_affinity": 1.47}, "gap": 4.14}}, "the_crystal's_edges": {"r²SCAN+rVV10": {"top": {"ionisation_energy": 6.72, "electron_affinity": 2.14}, "bottom": {"ionisation_energy": 5.59, "electron_affinity": 1.02}, "gap": 4.58}, "one-shot HSE06": {"top": {"ionisation_energy": 7.47, "electron_affinity": 1.68}, "bottom": {"ionisation_energy": 6.34, "electron_affinity": 0.55}, "gap": 5.79}, "HSE06": {"top": {"ionisation_energy": 7.43, "electron_affinity": 1.72}, "bottom": {"ionisation_energy": 6.22, "electron_affinity": 0.51}, "gap": 5.71}}, "change_in_the_crystal's_ionisation_energy_from_the_bare_film_as_the_faces'_mean": {"r²SCAN+rVV10": -0.1, "one-shot HSE06": -0.09, "HSE06": -0.11, "methods_agree_on_the_sign": "yes"}}, "r²SCAN+rVV10_structure": {"about": "Coordinations are Hoppe's effective ones, with their weighted bond lengths. An anion's charge is Bader's, with its hydrogens'. A face's anions are those down to 1.2 Å under its outer layer of cations.", "space_group_within_0.05_A": "P1", "its_cut_leaves_two_like_faces": false, "the_crystal": {"coordination": 6.8, "bond_A": 2.139, "bader_charge_e": 2.67, "anions": ["4 O on 3 cations at 2.11 Å, -1.33 e", "4 O on 4 cations at 2.18 Å, -1.34 e"]}, "layers_of_cations_from_the_top": {"coordination": [5.2, 6.5, 6.8, 6.6, 6.2, 6.4, 6.5, 5.3], "bond_A": [2.092, 2.147, 2.144, 2.121, 2.114, 2.122, 2.143, 2.089], "bader_charge_e": [2.58, 2.62, 2.65, 2.66, 2.66, 2.66, 2.64, 2.55]}, "spacings_between_them_A": [1.54, 1.94, 1.55, 2.019, 1.726, 2.008, 1.388], "their_changes_from_the_crystal's_percent": [-13.3, 8.1, -12.8, 12.5, -2.8, 11.9, -21.9], "each_face's_anions_and_any_foreign_ones_inside": {"top": ["1 O on 2 cations at 2.05 Å, -1.31 e", "3 O on 3 cations at 2.12 Å, -1.31 e", "1 OH on 2 cations at 2.22 Å, -0.72 e"], "bottom": ["1 NH on 3 cations at 2.30 Å, -1.24 e", "1 O on 2 cations at 2.00 Å, -1.28 e", "2 O on 3 cations at 2.12 Å, -1.31 e"], "inside": ["1 N on 4 cations at 2.12 Å, -1.67 e"]}, "cell_A": [[5.248, 0.0, 0.0], [0.018, 7.142, 0.0], [0.0, 0.0, 28.1]], "fractional_positions": {"H": "0.9478 0.9247 0.7502; 0.3788 0.7168 0.2498", "O": "0.3288 0.9855 0.7494; 0.2155 0.5092 0.7332; 0.8056 0.9117 0.7284; 0.6785 0.4734 0.7225; 0.0789 0.2298 0.6821; 0.5679 0.1534 0.6627; 0.6776 0.7293 0.6564; 0.7910 0.4092 0.6102; 0.2688 0.4738 0.6070; 0.2138 0.0306 0.5998; 0.7177 0.9780 0.5885; 0.0914 0.7459 0.5540; 0.5946 0.6420 0.5396; 0.2175 0.2608 0.5303; 0.7159 0.2421 0.5286; 0.3218 0.9410 0.4896; 0.9027 0.5428 0.4747; 0.8076 0.9495 0.4719; 0.4098 0.4660 0.4519; 0.1275 0.2095 0.4285; 0.2504 0.7563 0.4064; 0.6257 0.1445 0.4023; 0.7530 0.7142 0.3993; 0.8767 0.3888 0.3539; 0.3381 0.4759 0.3463; 0.2847 0.0109 0.3426; 0.7932 0.9724 0.3323; 0.7237 0.6347 0.2905; 0.2958 0.2414 0.2738; 0.8104 0.2368 0.2712", "Zr": "0.4031 0.2416 0.7220; 0.9221 0.9835 0.6564; 0.4129 0.7610 0.6006; 0.9643 0.4859 0.5480; 0.4852 0.1888 0.4687; 0.9741 0.9774 0.4027; 0.5073 0.7469 0.3419; 0.0367 0.4729 0.2909", "Hf": "0.4495 0.7362 0.7185; 0.9612 0.5109 0.6745; 0.4863 0.2441 0.5923; 0.0012 0.0149 0.5345; 0.5604 0.7126 0.4701; 0.0724 0.4942 0.4132; 0.5657 0.2355 0.3311; 0.0720 0.0163 0.2833", "N": "0.1822 0.7618 0.6648; 0.2213 0.7477 0.2698"}}, "notes_on_the_results": {"doubts": ["By formal charges, the crystal's polarisation and any moved ions leave over 11 μC/cm² on each face. So its energy and stress include those of the field and the changed polarisation throughout it, and aren't its faces' own.", "Any faces with which it leaves its phase are passed over, so its faces needn't be those that it has at other thicknesses.", "The bare film that its change counts from is only metastable, 0.35 J/m² over one that has left the phase, in r²SCAN+rVV10.", "No barrier towards the lower film was calculated, so this one may only rest on a shoulder on the way there."]}, "run_times": ["a crystal's r²SCAN+rVV10 relaxation in VASP, with steps from PET-MAD, 5 runs (12 to 24 atoms): 246 to 776 s each on 16 vCPUs (AMD EPYC, Intel Xeon).", "a search of the faces with the learned potential PET-MAD, 6 runs (48 to 50 atoms): 332 to 866 s each on 16 vCPUs (AMD EPYC, Intel Xeon).", "a film's r²SCAN+rVV10 relaxation in VASP, with steps from PET-MAD, 13 runs (48 to 50 atoms): 423 to 2,203 s each on 16 vCPUs (AMD EPYC, Intel Xeon).", "relaxations with the learned potential PET-MAD, 4 runs (48 to 50 atoms): 45 to 83 s each on 8 vCPUs (AMD EPYC, Intel Xeon).", "a film's single points in VASP, in r²SCAN+rVV10, r²SCAN, PBEsol and the LDA, with Bader's charges by critic2, 2 runs (48 to 50 atoms): 595 to 645 s each on 16 vCPUs (Intel Xeon).", "a film's one-shot HSE06 single point in VASP, after one in r²SCAN+rVV10, 2 runs (48 to 50 atoms): 776 to 780 s each on 16 vCPUs (AMD EPYC).", "a film's HSE06 single point in VASP, after one in r²SCAN+rVV10, 2 runs (48 to 50 atoms): 4,811 to 5,454 s each on 32 vCPUs (AMD EPYC).", "a crystal's single points in VASP, in r²SCAN+rVV10, r²SCAN, PBEsol and the LDA, with Bader's charges by critic2 (12 atoms): 135 s on 8 vCPUs (AMD EPYC).", "a crystal's one-shot HSE06 single point in VASP, after one in r²SCAN+rVV10, 3 runs (12 atoms): 174 to 210 s each on 8 vCPUs (AMD EPYC).", "a crystal's HSE06 single point in VASP, after one in r²SCAN+rVV10, 3 runs (12 atoms): 929 to 1,441 s each on 32 vCPUs (AMD EPYC).", "a crystal's single points in VASP, in r²SCAN+rVV10, r²SCAN, PBEsol and the LDA, with Bader's charges by critic2, 2 runs (12 atoms): 169 to 322 s each on 16 vCPUs (AMD EPYC).", "a molecule's r²SCAN+rVV10 relaxation in VASP, and its single points in the other functionals, 2 runs (3 to 4 atoms): 344 to 457 s each on 16 vCPUs (AMD EPYC, Intel Xeon)."]}